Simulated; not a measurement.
{"formula": "In2GaAs3", "space_group": "I-4m2", "property": "electronic permittivity and Born charges", "method": {"name": "HSE06 perturbation theory, with the ions held, on the structure from r²SCAN+rVV10", "program": "dft", "known_error": "In our tests of HSE06 on 19 crystals without moments, the electronic permittivity was typically 2% from the measured one, and at worst 35% too low."}, "notes": ["The indices and the reflectance, at normal incidence, hold well below the gap and above the vibrations, and the polarisability is by Clausius and Mossotti's relation. A single permittivity is a mean over directions, and the single index and the reflectance follow from the mean electronic permittivity. The principal indices are listed lowest first, and the birefringence is their spread.", "Tensors have x along a and y in the plane of a and b, and a Born tensor is that of the atom at its site's listed position, with a row for each direction of the field. An element's sites are numbered in the structure's order.", "The structure's stability wasn't tested in HSE06."], "caution": "Some of these results are doubtful; see the notes after them.", "values": {"electronic_permittivity": 11.6, "refractive_index": 3.41, "principal_refractive_indices": [3.396, 3.411, 3.411], "birefringence": 0.015, "reflectance_below_the_gap": 0.298, "electronic_polarisability_Å3_per_formula_unit": 29.2, "electronic_permittivity_tensor": [[11.6, 0, 0], [0, 11.6, 0], [0, 0, 11.5]], "born_charges_e": [{"site": "In", "mean": 2.5, "tensor": [[2.4, 0, 0], [0, 2.45, 0], [0, 0, 2.65]]}, {"site": "Ga", "mean": 2.35, "tensor": [[2.55, 0, 0], [0, 2.55, 0], [0, 0, 1.96]]}, {"site": "As1", "mean": -2.51, "tensor": [[-2.43, 0, 0], [0, -2.43, 0], [0, 0, -2.69]]}, {"site": "As2", "mean": -2.42, "tensor": [[-2.7, 0, 0], [0, -2.27, 0], [0, 0, -2.29]]}]}, "structure": {"cell": {"a": 4.19, "c": 17.892}, "sites": [["In", "4e", 0, 0, 0.3373], ["Ga", "2a", 0, 0, 0], ["As", "2c", 0, 0.5, 0.25], ["As", "4f", 0, 0.5, 0.5748]], "relaxed_in": "r²SCAN+rVV10", "starting_structure": "a calculated one from the Materials Project"}, "ground_state": {"method": "r²SCAN+rVV10", "program": "dft", "energy_above_hull_meV_per_atom": 21, "magnetic_order": "none"}, "notes_on_the_results": {"notes": ["Where the gap without exact exchange is narrow or closed, as it is here, HSE06's electronic permittivity can be far off.", "The remaining notes are on the crystal's structure and ground state.", "In r²SCAN+rVV10, a gap as narrow as this crystal's is often half the real one, or less."]}, "run_times": {"this_property": ["HSE06 single point (6 atoms, 64 k-points): 17 s on 16 vCPUs (AMD EPYC).", "HSE06 DFPT permittivity and Born charges with their ground state (6 atoms, 64 k-points): 16 min on 16 vCPUs (AMD EPYC).", "HSE06 DFPT permittivity and Born charges with their ground state (6 atoms, 243 k-points, 1,176-point non-uniform k-mesh for the field's response in a reduced basis, 18-point k-mesh for the exact exchange in that response): 27 min on 32 vCPUs (Intel Xeon).", "Together these used 19 vCPU-hours."]}}